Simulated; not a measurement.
{"formula": "Ac2ZnCrO6", "space_group": "P4/mmm", "property": "Bader charges", "method": {"name": "r²SCAN+U (U = 1 eV on Cr), with Bader's analysis of the density", "program": "our DFT code", "known_error": "In our tests on over 100 crystals, our DFT code's and VASP's mean charges of an element differed by 0.01 e in the median, and by about 0.3 e at most, in perchlorates, where our DFT code's match a calculation with all the electrons."}, "notes": ["Sites are numbered by element in the order of the structure's list, and are given only where an element's atoms differ by 0.05 e or more.", "A Bader charge is not an oxidation state: in a salt it's usually smaller, and in an alloy it also counts how the atoms share the space.", "Our own script averages the atoms' charges, and gives any maximum of the density on a bond between two like atoms of a non-metal or metalloid to those atoms.", "The values leave out spin–orbit coupling.", "The remaining notes are on the crystal's structure and ground state.", "r²SCAN+U can choose the wrong magnetic order, or give one to a crystal that really has none."], "values": {"mean_charges_e": {"Zn": 1.37, "Cr": 2.06, "Ac": 2.29, "O": -1.34}, "charges_of_unlike_sites_e": {"O1": -1.4, "O2": -1.34, "O3": -1.32}, "mean_basin_volumes_Å3": {"Zn": 7.8, "Cr": 6.5, "Ac": 19.9, "O": 11.6}}, "structure": {"cell": {"a": 5.593, "c": 3.964}, "sites": [["Zn", "1a", 0, 0, 0], ["Cr", "1c", 0.5, 0.5, 0], ["Ac", "2e", 0, 0.5, 0.5], ["O", "1b", 0, 0, 0.5], ["O", "1d", 0.5, 0.5, 0.5], ["O", "4j", 0.2634, 0.2634, 0]], "relaxed_in": "r²SCAN+U (U = 1 eV on Cr)", "starting_structure": "a calculated one from the Alexandria database"}, "ground_state": {"method": "r²SCAN+U", "program": "our DFT code", "energy_above_hull_meV_per_atom": 21, "magnetic_order": "antiferromagnetic"}, "notes_on_the_results": {"notes": ["The remaining notes are on the crystal's structure and ground state.", "In our tests on oxides of tetravalent or pentavalent Cr, so narrow a gap in r²SCAN with a U was typically a quarter of HSE06's. So it may be several times too narrow, though the only one that we could set against measurement was too wide."]}, "run_times": {"this_property": ["Our DFT code, r²SCAN+U single point with Bader charges (20 atoms, 150 k-points, spin-polarised): 21 s on 16 vCPUs (Intel Xeon)."]}}